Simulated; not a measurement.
{"material": "AlN with Zn on 8.33% of the cation sites and Hf on 8.33% of the cation sites, as a (0001) film at 0% biaxial strain", "wanted": "its permittivity, stiffness and piezoelectric constants", "series": ["AlN with 4 X on cation sites and 4 Hf on cation sites, in a cell of 48 formula units, as a film at 0% strain: the element X changes", "AlN with 4 Zn on cation sites and 4 X on cation sites, in a cell of 48 formula units, as a film at 0% strain: the element X changes", "AlN with n Zn on cation sites and n Hf on cation sites, in a cell of 48 formula units, as a film at 0% strain: the number n changes", "AlN with 4 Zn on cation sites and 4 Hf on cation sites, in a cell of 48 formula units, as a film: the strain changes"], "method": "Plane-wave PAW DFT in our DFT code, at 0 K, in a neutral periodic cell of 48 formula units, Al40Zn4Hf4N48, with a smooth cutoff centred at 570 eV (510 in HSE06). Structures were searched with the learned potential PET-MAD, and relaxed on the forces of r²SCAN+rVV10. The cations are in one fixed quasi-random arrangement. The film is a bulk cell with no surfaces, whose plane is held at this strain from the same composition's stress-free wurtzite phase (positive is tensile). Its height is free. Values in r²SCAN, PBEsol and LDA are each relaxed again in that functional, on its own lattice. Gaps are between the last filled and the first empty level on four k-points that include Γ, after a search for lower electronic states, and HSE06's are on the r²SCAN+rVV10 structures. Optical permittivities and Born charges are by perturbation theory, on k-points that our DFT code refines. The ions' harmonic response, the stiffness and the Berry phases are by finite differences on the k-point (¼, ¼, ¼).", "definitions": "Permittivities are relative and at fixed strain, stiffnesses are at fixed field, and piezoelectric constants are the proper ones. All are those of one domain, with no part from moving walls, hopping defects or a change of phase. Axis 3 is c, from a cation to the anion that it bonds along c, and the tensors are averaged about it. d33f = e33/C33 and e31f = e31 − e33·C13/C33 are a clamped film's, kt² = e33²/(e33² + ε₀·ε33·C33), and the sound speed is the longitudinal one at open circuit. Stiffnesses are the slopes of the stress in the strained state, and C13 is that of σ3. The effective polar frequency is that at which one vibration with all the Born charges' strength would give the ions' part of the permittivity. The shifts are means along axis 3, for a field or a strain along it, and linearity is tested only there. Coordinations are Hoppe's effective ones.", "known_errors": ["Mean errors of r²SCAN+rVV10 against measurements at room temperature, with marks that were set beforehand: undoped wurtzites' stiffness, 5% on 15 values (mark 10%); undoped wurtzites' piezoelectric constants, 17% on 6 values (mark 20%); undoped wurtzites' static permittivity, 8% on 5 values (mark 15%); AlScN's stiffness, 5% on 14 values (mark 10%) and 8% on 6 changes with doping (mark 50%); AlScN's piezoelectric constants e, 10% on 11 values (mark 20%) and 22% on 2 changes with doping (mark 50%); AlScN's piezoelectric constants d, 13% on 7 values (mark 30%); d33 in wurtzite alloys other than AlScN, 57% on 4 values (mark 30%), which misses; their gain in d33, 37% on 6 changes with doping (mark 50%); AlN alloys' coupling, 36% on 7 values (mark 30%) and 65% on 2 changes with doping (mark 50%), which misses; AlN alloys' sound speed, 6% on 5 values (mark 7%) and 20% on 3 changes with doping (mark 50%); AlN alloys' static permittivity, 19% on 8 values (mark 20%); wurtzites' optical permittivity, 12% on 11 values (mark 10%) and 37% on 5 changes with doping (mark 50%), which misses.", "For AlN and its alloys alone, the sizes were off by these amounts: static permittivity −35 to +15% (9 values); constants e −13 to +24% (14 values); constants d −22 to +28% (9 values); coupling −4 to +94% (7 values); stiffness −16 to +14% (19 values); optical permittivity −6 to −3% (3 values).", "Most alloys' measured values are films' or resonators', and laboratories differ by up to about half, so that error may not all be the method's. Strained films, GaN's piezoelectric constants and hosts other than AlN, GaN and ZnO weren't checked against measurements.", "Against denser k-meshes, in three alloys, the semilocal permittivities, stiffnesses and e33 moved by 0.2% at most, and the shears' e by under 2%.", "In 8 polar cells VASP, along our DFT code's patterns of shifts, differed on average by 12.6% in the ions' part of ε33, 1.2% in e33 and 0.3% in C33.", "In 12 nitride alloys, the standard deviation between two or three quasi-random arrangements was 0 to 8% in e33, 1 to 12% in d33f and 0 to 5% in ε33."], "phases": {"wurtzite": {"static_permittivity_33": {"r²SCAN+rVV10": 11.33, "r²SCAN": 11.41, "PBEsol": 12.2, "LDA": 11.85}, "static_permittivity_11": {"r²SCAN+rVV10": 8.55, "r²SCAN": 8.58, "PBEsol": 9.1, "LDA": 8.88}, "optical_permittivity_33": {"r²SCAN+rVV10": 4.89, "r²SCAN": 4.87, "PBEsol": 5.36, "LDA": 5.26}, "optical_permittivity_11": {"r²SCAN+rVV10": 4.61, "r²SCAN": 4.59, "PBEsol": 5.02, "LDA": 4.94}, "e33_C_per_m2": {"r²SCAN+rVV10": 1.76, "r²SCAN": 1.7, "PBEsol": 1.86, "LDA": 1.93}, "e31_C_per_m2": {"r²SCAN+rVV10": -0.66, "r²SCAN": -0.64, "PBEsol": -0.7, "LDA": -0.73}, "e15_C_per_m2": {"r²SCAN+rVV10": -0.31, "r²SCAN": -0.29, "PBEsol": -0.33, "LDA": -0.35}, "d33f_pm_per_V": {"r²SCAN+rVV10": 5.43, "r²SCAN": 5.25, "PBEsol": 6.24, "LDA": 6.21}, "e31f_C_per_m2": {"r²SCAN+rVV10": -1.3, "r²SCAN": -1.24, "PBEsol": -1.42, "LDA": -1.49}, "thickness_coupling_kt2_percent": {"r²SCAN+rVV10": 8.7, "r²SCAN": 8.1, "PBEsol": 9.7, "LDA": 10.3}, "C33_GPa": {"r²SCAN+rVV10": 323, "r²SCAN": 323, "PBEsol": 297, "LDA": 311}, "C11_GPa": {"r²SCAN+rVV10": 363, "r²SCAN": 361, "PBEsol": 338, "LDA": 355}, "C12_GPa": {"r²SCAN+rVV10": 144, "r²SCAN": 141, "PBEsol": 140, "LDA": 148}, "C13_GPa": {"r²SCAN+rVV10": 117, "r²SCAN": 114, "PBEsol": 115, "LDA": 123}, "C44_GPa": {"r²SCAN+rVV10": 107, "r²SCAN": 108, "PBEsol": 98, "LDA": 101}, "sound_speed_along_c_km_per_s": {"r²SCAN+rVV10": 9.02, "r²SCAN": 9.01, "PBEsol": 8.72, "LDA": 8.85}, "gap_eV": {"r²SCAN+rVV10": 2.91, "r²SCAN": 2.94, "PBEsol": 2.51, "LDA": 2.49, "HSE06": 3.73}, "lattice_constants_A": {"r²SCAN+rVV10": [3.162, 5.007], "r²SCAN": [3.166, 5.016], "PBEsol": [3.169, 5.011], "LDA": [3.143, 4.97]}, "what_explains_them_in_r²SCAN+rVV10": {"c_over_a": 1.584, "mean_u": 0.3852, "least_and_most_buckling_of_a_column_A": [0.34, 0.64], "volume_per_cation_site_A3": 21.67, "density_g_per_cm3": 4.353, "by_element": {"Al": {"coordination": 4.0, "bond_A": 1.894, "bader_charge_e": 2.5, "born_charge_11_33_e": [2.58, 2.73], "shift_against_N_pm_per_MV_per_cm": 0.24, "shift_against_N_pm_per_percent_of_strain": 0.96}, "Zn": {"coordination": 3.9, "bond_A": 2.035, "bader_charge_e": 1.09, "born_charge_11_33_e": [1.8, 1.98], "shift_against_N_pm_per_MV_per_cm": 0.34, "shift_against_N_pm_per_percent_of_strain": 1.0}, "Hf": {"coordination": 4.0, "bond_A": 2.037, "bader_charge_e": 2.33, "born_charge_11_33_e": [3.51, 4.19], "shift_against_N_pm_per_MV_per_cm": 0.44, "shift_against_N_pm_per_percent_of_strain": 2.09}, "N": {"coordination": 3.9, "bond_A": 1.911, "bader_charge_e": -2.37, "born_charge_11_33_e": [-2.59, -2.79]}}, "mean_stress_in_the_plane_GPa": 0.0, "effective_polar_frequency_11_33_per_cm": [636, 534], "ions'_part_of_the_permittivity_33": {"linear": 6.44, "between fields of ±1 MV/cm": 6.44}, "with_the_ions_clamped": {"e33_C_per_m2": -0.51, "C33_GPa": 442}, "ions'_part_of_e33_C_per_m2": {"linear": 2.27, "between strains of ±0.5%": 2.27}}}}, "changes": {"from": "AlN with Zn on 8.33% of the cation sites and Hf on 8.33% of the cation sites, stress-free", "the wurtzite phase's static permittivity along c": {"r²SCAN+rVV10": 0.0, "r²SCAN": 0.0, "PBEsol": 0.0, "LDA": 0.0, "methods_agree_on_the_sign": "too close to tell"}, "the wurtzite phase's e33, in C/m²": {"r²SCAN+rVV10": 0.0, "r²SCAN": 0.01, "PBEsol": 0.01, "LDA": 0.0, "methods_agree_on_the_sign": "too close to tell"}, "the wurtzite phase's d33 with its plane clamped, in pm/V": {"r²SCAN+rVV10": 0.0, "r²SCAN": 0.01, "PBEsol": 0.0, "LDA": 0.01, "methods_agree_on_the_sign": "too close to tell"}, "the wurtzite phase's thickness coupling kt², in %": {"r²SCAN+rVV10": 0.0, "r²SCAN": 0.0, "PBEsol": 0.0, "LDA": 0.0, "methods_agree_on_the_sign": "too close to tell"}, "the wurtzite phase's C33, in GPa": {"r²SCAN+rVV10": 0, "r²SCAN": 0, "PBEsol": 0, "LDA": 0, "methods_agree_on_the_sign": "too close to tell"}}, "r²SCAN+rVV10_structure_of_the_wurtzite_phase": {"cell_A": [[9.485, 0.0, 0.0], [0.0, 10.952, 0.0], [0.0, 0.0, 10.014]], "fractional_positions": {"Al": "0.9992 0.9999 0.9982; 0.1658 0.2467 0.9985; 0.0019 0.1614 0.2510; 0.1651 0.4079 0.2494; 0.9996 0.9991 0.5019; 0.1644 0.2444 0.5023; 0.0001 0.1654 0.7499; 0.1638 0.4124 0.7536; 0.0049 0.5026 0.9945; 0.1603 0.7556 0.9944; 0.0019 0.6727 0.2541; 0.1637 0.9252 0.2516; 0.9976 0.5007 0.5079; 0.1623 0.7584 0.5046; 0.0004 0.6681 0.7497; 0.1658 0.9198 0.7507; 0.3330 0.0006 0.9967; 0.5011 0.2472 0.9987; 0.3321 0.1666 0.2499; 0.5002 0.4028 0.2474; 0.5028 0.2426 0.5018; 0.3341 0.1644 0.7504; 0.3326 0.4925 0.9981; 0.4997 0.7561 0.9894; 0.4998 0.9295 0.2542; 0.5010 0.7589 0.5093; 0.4992 0.9205 0.7508; 0.8324 0.2443 0.9933; 0.6660 0.1594 0.2517; 0.6686 0.9986 0.5009; 0.8336 0.2452 0.5057; 0.6652 0.1649 0.7503; 0.8344 0.4156 0.7544; 0.6624 0.4984 0.9892; 0.8379 0.7536 0.9930; 0.8365 0.9232 0.2522; 0.6713 0.4979 0.5119; 0.8366 0.7529 0.5075; 0.6685 0.6688 0.7513; 0.8343 0.9185 0.7509", "Zn": "0.3320 0.0025 0.5030; 0.5015 0.4097 0.7533; 0.3312 0.6710 0.7565; 0.6671 0.9999 0.0000", "Hf": "0.3277 0.6699 0.2268; 0.3346 0.4973 0.4992; 0.8372 0.4127 0.2428; 0.6683 0.6735 0.2471", "N": "0.9994 0.0023 0.1892; 0.1623 0.2472 0.1894; 0.9979 0.1653 0.4411; 0.1519 0.4114 0.4386; 0.9991 0.0023 0.6907; 0.1652 0.2486 0.6921; 0.0003 0.1660 0.9398; 0.1654 0.4137 0.9436; 0.0137 0.5086 0.1876; 0.1511 0.7624 0.1868; 0.9991 0.6646 0.4432; 0.1550 0.9150 0.4364; 0.9999 0.4993 0.6963; 0.1561 0.7567 0.6911; 0.0006 0.6657 0.9395; 0.1651 0.9189 0.9420; 0.3312 0.0024 0.1907; 0.5028 0.2420 0.1909; 0.3322 0.1813 0.4354; 0.5173 0.4106 0.4377; 0.3311 0.0000 0.7031; 0.4998 0.2373 0.6868; 0.3324 0.1682 0.9430; 0.4979 0.4147 0.9556; 0.3330 0.4832 0.1990; 0.5017 0.7682 0.1828; 0.3334 0.6788 0.4382; 0.5100 0.9141 0.4394; 0.3221 0.4961 0.6955; 0.5090 0.7545 0.6947; 0.3300 0.6639 0.9768; 0.4902 0.9149 0.9372; 0.6696 0.9983 0.2031; 0.8342 0.2370 0.1869; 0.6708 0.1655 0.4417; 0.8348 0.4153 0.4474; 0.6694 0.9997 0.6909; 0.8344 0.2509 0.6940; 0.6663 0.1763 0.9363; 0.8360 0.4170 0.9506; 0.6562 0.4964 0.1844; 0.8453 0.7570 0.1871; 0.6678 0.6653 0.4507; 0.8353 0.9146 0.4428; 0.6780 0.5047 0.6968; 0.8346 0.7506 0.6945; 0.6677 0.6676 0.9472; 0.8443 0.9129 0.9370"}}, "run_times": ["one phase's search with PET-MAD, and its r²SCAN+rVV10 relaxations in our DFT code (96 atoms): 215 s on 4 vCPUs (AMD EPYC).", "one phase's search with PET-MAD, and its r²SCAN+rVV10 relaxations in our DFT code (96 atoms): 157 s on 8 vCPUs (AMD EPYC).", "one phase's r²SCAN+rVV10 relaxations in our DFT code as a clamped film, with starts and steps from PET-MAD (96 atoms): 284 s on 8 vCPUs (Intel Xeon).", "r²SCAN+rVV10 relaxations and responses to fields and strains, for 1 phase, in our DFT code (96 atoms): 1,334 s on 16 vCPUs (Intel Xeon).", "the phases relaxed again in r²SCAN, in our DFT code, with steps from PET-MAD (96 atoms): 159 s on 8 vCPUs (Intel Xeon).", "r²SCAN relaxations and responses to fields and strains, for 1 phase, in our DFT code (96 atoms): 361 s on 16 vCPUs (AMD EPYC).", "the phases relaxed again in PBEsol, in our DFT code, with steps from PET-MAD (96 atoms): 49 s on 8 vCPUs (AMD EPYC).", "PBEsol relaxations and responses to fields and strains, for 1 phase, in our DFT code (96 atoms): 284 s on 16 vCPUs (AMD EPYC).", "the phases relaxed again in LDA, in our DFT code, with steps from PET-MAD (96 atoms): 199 s on 8 vCPUs (Intel Xeon).", "LDA relaxations and responses to fields and strains, for 1 phase, in our DFT code (96 atoms): 241 s on 16 vCPUs (AMD EPYC).", "HSE06 single points in our DFT code, with a search for lower electronic states (96 atoms): 164 s on 16 vCPUs (Intel Xeon)."]}